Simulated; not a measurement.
{"property": "core-level binding energies and their shifts (XPS)", "surface": "bare Rh(111)", "species": "SOCl2 (thionyl chloride), after a reaction on the surface. It is split into OS (bonded to the surface's Rh) and 2 × Cl (bonded to the surface's Rh). Within the adsorbate 2 S–Cl bonds opened.", "structure_from": "r²SCAN+rVV10 in our DFT code relaxed it, after a search with a learned potential. That search was for the whole adsorbate and met this product on the way, so other products may lie lower, and the barrier to it wasn't calculated. In that functional it lies at -6.22 eV from the clean slab and the free adsorbate.", "series": ["Core levels of the products of the adsorption of chlorinating gases on bare Rh(111), changing the gas", "Core levels of the products of the adsorption of compounds of S on bare Rh(111), changing the ligands", "Core levels of the products of the adsorption of SOCl2 on the close-packed faces of bare metals, changing the metal"], "slab": "The slab was cut from the bulk crystal, with 4 atomic layers. The lowest 2 are held at the bulk's places. Here its cell has 64 Rh, S, O and 2 Cl in all, on 0.99 nm², which makes 1.01 of the added species per nm².", "definition": "A binding energy is the energy that takes one electron out of that atom's core shell, with the other electrons relaxed and the nuclei held, as in the main line of an X-ray photoelectron spectrum (XPS). It counts from the Fermi level. For a shift from a gas, the clean face's work function is added. A shift is this line less the other, so that a positive one is a higher binding energy. Its initial-state part is the change in the depth of the shell's Kohn–Sham level without a hole, and its final-state part is the rest, which is negative where the hole is better screened. Satellites, multiplets and vibrations are left out.", "method": "Plane-wave PAW DFT in VASP 6.6.1, in r²SCAN, RPBE and PBEsol, all on that one structure, with a cutoff of 450 eV, real-space projectors, Gaussian smearing of 0.15 eV, a Γ-centred 3×3 mesh, and the Coulomb kernel cut off across the vacuum. The PAW files are Rh, S_GW, O and Cl_GW. Each energy is the difference of two self-consistent total energies, with and without the hole (ΔSCF). The hole is spherical and has no spin, and the rest of the core is frozen. The runs have no spin. The electron goes to the Fermi level. Our own classical correction, for a charge and its mirror image with the calculated dipole, takes out the repulsion of the hole's periodic images. Charges are Bader's, from critic2, and count the hole's own. They're only a rough guide to a shift, since a hole makes its atom's basin swell, and the border between two atoms of one element moves easily. So a species' gain of Bader electrons overstates what the hole draws from the slab, most of all where its atom is bonded to the surface. A bond here is a distance within about 0.4 Å of the sum of two covalent radii.", "scale": "The calculation gives only differences, so each functional is made to match one measured line of each element, which no shift depends on: Cl 2p3/2 at 207.39 eV in HCl gas (as given by Beach, 1985); S 2p3/2 at 170.2 eV in H2S gas (as given by Jolly, 1980); O 1s at 539.9 eV in H2O gas (as given by Ozaki et al., 2016); Rh 3d5/2 at 307.2 eV from the Fermi level in rhodium (as given by the X-Ray Data Booklet).", "known_errors": "Our lab check was on faces of metals, clean and with atoms or small molecules. r²SCAN missed 19 measured shifts of the substrate's own top atoms by 0.07 eV on average, or 20% of their mean size (RPBE by 0.06 eV and PBEsol by 0.06 eV), and by 0.1 at most, and had the right sign in 15 of the 15 of 0.2 eV or more. It missed 34 binding energies by 0.20 eV on average, or 0.05% (RPBE by 0.26 eV and PBEsol by 0.27 eV), and by 0.7 at most. In a change of those from one species or surface to another it missed by 0.29 eV, or 23% of the changes' mean size. That met our own marks. On the molecules by which we chose the PAW files, r²SCAN's shifts differed on average from those of all-electron PySCF, whose whole core relaxes, by 0.09 eV for Cl (3%; 7 molecules; 0.03 eV in the final-state part alone), 0.29 eV for S (6%; 6 molecules; 0.05 eV in the final-state part alone) and 0.03 eV for O (2%; 8 molecules; 0.05 eV in the final-state part alone). No all-electron calculation has tested the frozen core of Rh. In tests on Al, Cu or Ru, a line moved by 0.02 eV on average and 0.07 at most with the holes twice as far apart, at the same coverage (6 holes, in PBEsol); by 0.01 eV on average and 0.02 at most with a finer k-mesh (6 holes, in PBEsol); by 0.04 eV on average and 0.14 at most with a cutoff of 600 eV and exact projectors (6 holes, in r²SCAN). At the top of a tall species the holes' distance moved one by 0.11 eV. No thicker slab of a metal was tested. No shift of a surface species from a free molecule was checked against measurements, and such a one also has the error of the face's vacuum level. The lines are for this coverage, and include the field of the species in the other cells. In three PBEsol tests outside metals, a quarter of the coverage moved a line by 0.14 to 0.37 eV, or 14 to 27% of the species' change to the vacuum level. A line also depends on its structure: bonds 0.02 Å shorter moved one molecule's Hf 4f by 0.22 eV.", "substrate": {"about": "Its own lines are of a hole in a supercell of 64 atoms of the bulk crystal, at the slab's calculated lattice. The scales' crystals have lattices of their own, so even a pure metal's line can differ a little from the one that sets its scale.", "binding_energy_eV": {"Rh 3d5/2": {"r²SCAN": 307.22, "RPBE": 307.22, "PBEsol": 307.22}}, "clean_face's_work_function_eV": {"r²SCAN": 5.14, "RPBE": 4.97, "PBEsol": 5.29}, "work_function_with_the_species_in_r²SCAN_eV": 5.59}, "lines": [{"line": "Cl 2p3/2", "atom": "Cl1", "which_is": "Cl, bonded to 3 Rh of the surface", "atoms_like_it_with_itself": 2, "bond_lengths_ang": {"surface Rh": [2.41, 2.43, 2.44]}, "height_over_the_clean_face's_outermost_heavy_atom_ang": 1.9, "binding_energy_eV": {"r²SCAN": 198.56, "RPBE": 198.65, "PBEsol": 198.7}, "shifts": [{"from": "free SOCl2's Cl bonded to S", "eV": {"r²SCAN": -2.73, "RPBE": -2.71, "PBEsol": -2.44}, "initial-state_part_in_r²SCAN_eV": 0.38, "final-state_part_in_r²SCAN_eV": -3.11}], "in_r²SCAN": {"bader_charge_without_and_with_the_hole_e": [-0.38, 0.0], "species'_gain_of_bader_electrons_with_the_hole": 0.66, "correction_for_the_hole's_images_already_included_eV": -0.01}}, {"line": "S 2p3/2", "atom": "S2", "which_is": "S in OS, bonded to O, and to 3 Rh of the surface", "atoms_like_it_with_itself": 1, "bond_lengths_ang": {"O": [1.46], "surface Rh": [2.19, 2.19, 2.19]}, "height_over_the_clean_face's_outermost_heavy_atom_ang": 1.6, "binding_energy_eV": {"r²SCAN": 163.92, "RPBE": 163.93, "PBEsol": 163.98}, "shifts": [{"from": "free SOCl2's S bonded to O and 2 Cl", "eV": {"r²SCAN": -5.33, "RPBE": -5.19, "PBEsol": -4.89}, "initial-state_part_in_r²SCAN_eV": -1.61, "final-state_part_in_r²SCAN_eV": -3.72}], "in_r²SCAN": {"bader_charge_without_and_with_the_hole_e": [0.95, 0.58], "species'_gain_of_bader_electrons_with_the_hole": 1.12, "correction_for_the_hole's_images_already_included_eV": 0.0}}, {"line": "O 1s", "atom": "O3", "which_is": "O in OS, bonded to S", "atoms_like_it_with_itself": 1, "bond_lengths_ang": {"S": [1.46]}, "height_over_the_clean_face's_outermost_heavy_atom_ang": 3.0, "binding_energy_eV": {"r²SCAN": 529.82, "RPBE": 529.91, "PBEsol": 530.03}, "shifts": [{"from": "free SOCl2's O bonded to S", "eV": {"r²SCAN": -4.19, "RPBE": -4.13, "PBEsol": -3.88}, "initial-state_part_in_r²SCAN_eV": -0.76, "final-state_part_in_r²SCAN_eV": -3.43}], "in_r²SCAN": {"bader_charge_without_and_with_the_hole_e": [-1.14, -0.76], "species'_gain_of_bader_electrons_with_the_hole": 0.97, "correction_for_the_hole's_images_already_included_eV": -0.01}}, {"line": "Rh 3d5/2", "atom": "Rh4", "which_is": "surface Rh bonded to 9 Rh, and to S of the species", "atoms_like_it_with_itself": 3, "bond_lengths_ang": {"Rh": "2.66 to 2.79", "species S": [2.19]}, "height_over_the_clean_face's_outermost_heavy_atom_ang": 0.1, "binding_energy_eV": {"r²SCAN": 307.03, "RPBE": 307.01, "PBEsol": 307.0}, "shifts": [{"from": "the substrate's own line", "eV": {"r²SCAN": -0.19, "RPBE": -0.21, "PBEsol": -0.22}, "initial-state_part_in_r²SCAN_eV": -0.41, "final-state_part_in_r²SCAN_eV": 0.22}], "in_r²SCAN": {"bader_charge_without_and_with_the_hole_e": [0.02, -0.09], "range_of_the_like_atoms'_initial-state_shifts_from_this_one_eV": [0.0, 0.08], "correction_for_the_hole's_images_already_included_eV": 0.0}}, {"line": "Rh 3d5/2", "atom": "Rh5", "which_is": "surface Rh bonded to 9 Rh, and to Cl of the species", "atoms_like_it_with_itself": 6, "bond_lengths_ang": {"Rh": "2.62 to 2.75", "species Cl": [2.44]}, "height_over_the_clean_face's_outermost_heavy_atom_ang": 0.0, "binding_energy_eV": {"r²SCAN": 306.85, "RPBE": 306.85, "PBEsol": 306.86}, "shifts": [{"from": "the substrate's own line", "eV": {"r²SCAN": -0.37, "RPBE": -0.37, "PBEsol": -0.36}, "initial-state_part_in_r²SCAN_eV": -0.42, "final-state_part_in_r²SCAN_eV": 0.05}], "in_r²SCAN": {"bader_charge_without_and_with_the_hole_e": [0.09, -0.04], "range_of_the_like_atoms'_initial-state_shifts_from_this_one_eV": [-0.01, 0.1], "correction_for_the_hole's_images_already_included_eV": 0.0}}], "agreement_of_the_functionals": {"shifts_whose_sign_they_agree_on": 5, "shifts_whose_sign_they_disagree_on": 0, "their_mean_span": "0.22 eV, or 9% of the shifts' mean size"}, "clean_face's_top_atoms'_binding_energies_in_r²SCAN_eV": ["Rh bonded to 9 Rh, 0.0 Å deep: 306.79", "Rh bonded to 12 Rh, 2.2 Å deep: 307.41"], "structure": {"about": "In Å, with z along the outward normal. The atoms with lines are numbered, and the rest of the species and the slab's nearest atoms follow.", "cell_ang": [[10.714, 0.0, 0.0], [-5.357, 9.279, 0.0], [0.0, 0.0, 20.0]], "atoms": ["Cl1 0.00 0.00 0.00", "S2 -4.04 -0.78 -0.28", "O3 -4.03 -0.80 1.18", "Rh4 -2.68 -1.59 -1.79", "Rh5 -1.38 0.80 -1.85", "Cl -5.41 -4.68 0.00", "Rh -4.07 0.83 -1.77", "Rh -5.44 -1.55 -1.79", "Rh -5.39 -6.21 -1.85", "Rh 1.35 0.77 -1.84", "Rh -6.77 -3.86 -1.82", "Rh -0.02 -1.60 -1.83", "Rh -4.01 -3.90 -1.84", "Rh -2.70 1.51 -3.99", "Rh -0.04 1.54 -4.00", "Rh -1.35 -3.89 -1.87", "Rh -2.73 -3.11 -3.99", "Rh -2.75 3.09 -1.87", "Rh -1.38 -0.79 -4.02", "Rh -4.05 -0.79 -4.03", "Rh 3.96 0.78 -1.88"]}, "run_times": ["the ground state of a slab in VASP, in PBEsol and then RPBE and then r²SCAN (68 atoms): 3,681 s on 16 vCPUs (AMD EPYC).", "a core hole of a slab in VASP, in PBEsol and then RPBE and then r²SCAN, 5 runs (68 atoms): 1,578 to 2,635 s each on 16 vCPUs (AMD EPYC, Intel Xeon)."]}